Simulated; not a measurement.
{"formula": "RbCaLaBr6", "space_group": "P-31c", "property": "Bader charges", "method": {"name": "r²SCAN+rVV10, with Bader's analysis of the density", "program": "our DFT code", "known_error": "In our tests on over 100 crystals, our DFT code's and VASP's mean charges of an element differed by 0.01 e in the median, and by about 0.3 e at most, in perchlorates, where our DFT code's match a calculation with all the electrons."}, "notes": ["A Bader charge is not an oxidation state: in a salt it's usually smaller, and in an alloy it also counts how the atoms share the space.", "Our own script averages the atoms' charges, and gives any maximum of the density on a bond between two like atoms of a non-metal or metalloid to those atoms.", "The remaining notes are on the crystal's structure and ground state.", "The gap of a halide in r²SCAN+rVV10 is typically 25 to 35% too narrow, by our tests."], "structure": {"cell": {"a": 7.597, "c": 14.003}, "sites": [["Rb", "2b", 0, 0, 0], ["Ca", "2c", "1/3", "2/3", 0.25], ["La", "2d", "2/3", "1/3", 0.25], ["Br", "12i", 0.0058, 0.3776, 0.1308]], "relaxed_in": "r²SCAN+rVV10", "starting_structure": "a calculated one from the Alexandria database"}, "values": {"mean_charges_e": {"Rb": 0.87, "Ca": 1.56, "La": 2.03, "Br": -0.74}, "mean_basin_volumes_Å3": {"Rb": 29.8, "Ca": 13.7, "La": 21.8, "Br": 45.2}}, "ground_state": {"method": "r²SCAN+rVV10", "program": "our DFT code", "energy_above_hull_meV_per_atom": 59, "magnetic_order": "none"}, "notes_on_the_results": {"notes": ["The basins leave out 4% of the cell, where the density is under 0.001 electrons per bohr³."]}, "run_times": {"this_property": ["Our DFT code, r²SCAN+rVV10 single point with Bader charges (18 atoms, 75 k-points): 17 s on 16 vCPUs (Intel Xeon)."]}}